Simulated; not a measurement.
{"formula": "C14H12CdN4OS2", "space_group": "C2/c", "property": "band gap under pressure", "method": {"name": "r²SCAN+rVV10, from cells of slightly less and more volume with the shape and atoms relaxed, at 0 K", "program": "dft", "known_error": "In our tests of r²SCAN on nine mostly stiff crystals without moments, the gap's dE/d ln V was on average 1.0 eV from the measured one and its dE/dP 7 meV per GPa, though a soft crystal's error per GPa can be many times that."}, "notes": ["The remaining notes are on the crystal's structure and ground state.", "The gap in r²SCAN+rVV10 is typically 20 to 30% too narrow, by our tests."], "caution": "The crystal's structure or ground state is in some doubt; see the notes after the results.", "structure": {"cell": {"a": 9.447, "b": 7.856, "c": 20.159, "beta": 92.8}, "sites": [["Cd", "4a", 0, 0, 0], ["C", "8f", 0.0629, 0.4491, 0.329], ["C", "8f", 0.1021, 0.3212, 0.2858], ["C", "8f", 0.1467, 0.386, 0.5391], ["C", "8f", 0.1527, 0.1314, 0.6829], ["C", "8f", 0.1665, 0.4633, 0.8663], ["C", "8f", 0.1906, 0, 0.1409], ["C", "8f", 0.2438, 0.2782, 0.2806], ["O", "4e", 0, 0.2276, 0.25], ["N", "8f", 0.0685, 0.2758, 0.5235], ["N", "8f", 0.0847, 0.094, 0.1047], ["H", "8f", 0.0059, 0.1023, 0.3704], ["H", "8f", 0.0482, 0.4798, 0.1665], ["H", "8f", 0.0415, 0.1614, 0.6878], ["H", "8f", 0.1177, 0.2146, 0.0943], ["H", "8f", 0.1357, 0.3664, 0.901], ["H", "8f", 0.2277, 0.3237, 0.7524], ["S", "8f", 0.2506, 0.4563, 0.0624]], "relaxed_in": "r²SCAN+rVV10", "starting_structure": "a measured one from the Crystallography Open Database"}, "values": {"gap_slope_with_pressure_meV_per_GPa": -83.7, "gap_slope_with_log_volume_eV": 1.47, "least_direct_gap_slope_with_log_volume_eV": 1.47, "hydrostatic_bulk_modulus_GPa": 17.6}, "ground_state": {"method": "r²SCAN+rVV10", "program": "dft", "energy_above_hull_meV_per_atom": 228, "band_gap_eV": 3.28, "magnetic_order": "none"}, "notes_on_the_results": {"notes": ["With 2% less and more volume (steps of 0.02 in ln V), and the shape and atoms relaxed, the pressure changes by +0.38 and −0.32 GPa, which is a bulk modulus of 17.6 GPa. Each 1% of volume changes a by 0.14%, b by 0.42% and c by 0.46%, and the angles too.", "The r²SCAN+rVV10 gap changes by −29 meV when squeezed and by +30 meV when stretched, so dE/d ln V is 1.47 eV and dE/dP is −83.7 meV per GPa.", "The gap stays direct, so the least direct gap has nearly the same slope.", "The remaining notes are on the crystal's structure and ground state.", "Its volume ends 5% smaller than in the measured structure from which it began."]}, "run_times": {"this_property": ["r²SCAN+rVV10 relaxation in a fixed cell, 9 runs (68 atoms, 50 k-points): from 26 s (2 steps) to 2.1 min (5 steps) on 16 vCPUs, summing to 8.6 min.", "r²SCAN+rVV10 single point with band energies, 3 runs (68 atoms, 15 k-points, bands at 30 k-points): 13 to 22 s each on 16 vCPUs, summing to 53 s.", "Together these used 2.5 vCPU-hours."]}}